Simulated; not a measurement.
{"formula": "CaTi2N3", "space_group": "Immm", "property": "plasma frequency and Fermi velocity", "method": {"name": "r²SCAN", "program": "The DFT code and BoltzTraP2 26.3.1", "known_error": "In our tests on 28 metals, its plasma frequencies missed the measured ones by 13% in the median and were mostly too high, most of all in the magnets Fe and FeSn, at 1.7 and 2.6 times the measured."}, "notes": ["BoltzTraP2 interpolated the bands from 454 irreducible k-points. The sums over the Fermi surface are at 300 K, without spin–orbit coupling. The plasma frequency is Drude's, unscreened. All electrons are taken to have one mean free path λ, which isn't calculated. Correlations that make electrons heavier are left out."], "structure": {"cell": {"a": 3.328, "b": 4.156, "c": 10.284}, "sites": [["Ca", "2a", 0, 0, 0], ["Ti", "4i", 0, 0, 0.3121], ["N", "2c", 0.5, 0.5, 0], ["N", "4j", 0.5, 0, 0.2024]], "relaxed_in": "r²SCAN", "starting_structure": "a calculated one from the Alexandria database"}, "values": {"plasma_frequency_eV": 2.9, "rms_fermi_velocity_1e5_m_per_s": 3.05, "resistivity_times_mean_free_path_1e-16_ohm_m2": 20.8, "lowest_plasma_frequency_eV": 2.49, "highest_plasma_frequency_eV": 3.35, "resistivity_times_mean_free_path_along_best_axis_1e-16_ohm_m2": 18.0, "resistivity_times_mean_free_path_along_worst_axis_1e-16_ohm_m2": 29.5}, "ground_state": {"method": "r²SCAN", "program": "dft", "energy_above_hull_meV_per_atom": 28, "magnetic_order": "none"}, "notes_on_the_results": {"notes": ["The plasma frequency is 3.35 eV along b, 2.79 along a and 2.49 along c, with a root mean square of 2.90. On their own k-mesh, these sums have 0.41 states per eV and atom at the Fermi level.", "The resistivity times λ is 18.0 × 10⁻¹⁶ Ω m² along b, 18.3 along a and 29.5 along c, with a harmonic mean of 20.8."]}, "run_times": {"this_property": ["r²SCAN single point with band energies, 2 runs (6 atoms, 648 k-points): 14 s (bands at 192 k-points) and 17 s (bands at 320 k-points) on 4 vCPUs (AMD EPYC).", "r²SCAN single point with band energies (6 atoms, 648 k-points, bands at 454 k-points): 6 s on 16 vCPUs (AMD EPYC).", "BoltzTraP2, band interpolation and Boltzmann transport, 2 runs (6 atoms, 2 bands): 3 s (192 irreducible k-points) and 4 s (454 irreducible k-points) on 4 vCPUs (AMD EPYC).", "Together these used 4.1 vCPU-minutes."]}}